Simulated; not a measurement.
{"material": "amorphous B₆₀C₄₀ at 1.830 g/cm³", "nominal_atomic_percent": {"B": 60.0, "C": 40.0}, "how_its_cells_were_made": "Learned potentials (NEPs) cooled 6 melts of about 100 atoms (starting temperature 3100 to 3400 K) at 6.8 to 7.4 K/ps, at the stated density. Of several coolings of each, the amorphous one of lowest energy was annealed by the learned potential PET-MAD. The amorphous ones were 6 from NEP89. VASP, in r²SCAN+rVV10 without spin, then relaxed each glass's atoms at 0 K. Springs hindered gas molecules from forming while it was hot. The density is an input. So fast a quench leaves far more dangling bonds than a real film has, and the composition may really crystallise or unmix.", "cell": "Number 1 of 6. One cell's values scatter about the glass's.", "atoms_in_the_cell": {"B": 60, "C": 40}, "structure": {"method": "A learned potential's quench, last relaxed in r²SCAN+rVV10 by our DFT code.", "cubic_cell_side_angstrom": 10.081, "positions_angstrom": {"B": [[0.62, 7.38, 4.28], [0.43, 3.59, 9.69], [2.66, 1.55, 9.26], [0.19, 8.14, 5.96], [7.56, 4.17, 8.13], [9.39, 4.7, 3.99], [1.89, 2.66, 0.42], [6.84, 1.43, 8.92], [8.44, 1.66, 7.35], [0.13, 9.91, 5.78], [2.02, 3.27, 8.81], [4.63, 6.25, 9.45], [9.59, 8.89, 4.39], [3.46, 2.6, 2.88], [10.06, 5.39, 9.21], [10.01, 1.42, 3.11], [6.39, 6.64, 9.44], [2.07, 4.45, 2.54], [0.49, 0.27, 4.11], [3.94, 8.68, 0.48], [8.77, 9.93, 0.05], [9.63, 4.77, 0.98], [0.69, 7.82, 8.36], [2.36, 1.94, 6.08], [3.17, 7.93, 2.78], [1.8, 1.85, 7.71], [8.04, 8.46, 3.77], [1.65, 9.12, 6.46], [3.68, 0.07, 2.29], [3.19, 3.57, 4.24], [7.61, 6.66, 4.67], [3.91, 6.84, 6.98], [0.52, 5.07, 2.61], [3.7, 4.46, 1.1], [1.57, 9.87, 1.47], [7.92, 6.23, 2.01], [0.13, 9.57, 2.41], [2.9, 6.2, 4.55], [9.52, 3.73, 2.56], [2.91, 4.61, 6.71], [2.76, 8.98, 5.03], [1.9, 7.47, 5.71], [1.77, 0.44, 5.31], [8.36, 4.86, 6.75], [6.14, 9.11, 9.54], [7.7, 5.51, 9.38], [2.38, 6.03, 8.73], [0.09, 2.18, 0.64], [5.95, 7.4, 2.83], [5.45, 8.12, 5.19], [4.9, 3.35, 9.27], [1.46, 0.36, 8.68], [8.62, 6.64, 7.33], [4.41, 0.3, 4.0], [9.36, 2.38, 9.06], [6.26, 5.52, 8.29], [0.51, 3.03, 7.91], [8.58, 9.38, 7.78], [3.29, 8.54, 8.58], [0.14, 1.25, 8.0]], "C": [[8.29, 5.37, 0.78], [2.7, 3.35, 1.6], [7.43, 9.95, 9.09], [4.16, 4.62, 9.6], [7.86, 2.57, 8.44], [9.65, 2.32, 2.08], [9.23, 0.5, 6.92], [2.25, 7.66, 4.06], [4.49, 6.92, 2.19], [7.61, 6.19, 6.15], [3.22, 5.15, 3.47], [8.94, 9.33, 1.5], [5.3, 1.88, 9.15], [3.58, 7.01, 8.48], [4.72, 7.32, 0.7], [1.4, 0.94, 0.3], [4.17, 1.25, 2.9], [3.96, 5.52, 2.31], [6.24, 7.79, 0.35], [9.98, 0.85, 9.64], [5.3, 7.2, 6.43], [8.01, 8.53, 2.17], [8.49, 6.07, 3.5], [10.05, 3.73, 6.58], [2.9, 4.51, 8.42], [4.22, 0.96, 9.29], [7.0, 7.64, 1.66], [1.83, 9.02, 8.14], [0.99, 6.48, 9.04], [9.54, 4.24, 5.53], [2.91, 9.03, 1.64], [6.32, 6.38, 6.91], [4.5, 9.58, 9.35], [6.59, 7.78, 4.2], [10.01, 6.16, 3.54], [2.87, 3.39, 5.7], [2.86, 6.12, 6.06], [8.81, 5.36, 8.28], [4.34, 9.17, 4.79], [9.36, 7.99, 7.43]]}}, "density": {"method": "It's an input.", "g_per_cm3": 1.83}, "pressure": {"method": "The static pressure at that density, in r²SCAN+rVV10 by our DFT code.", "known_error": "It was within 1.5 GPa of VASP's in 19 films. It depends on the quench, and isn't a prediction of a deposited film's stress.", "gpa": -8.8}, "thermal_conductivity": {"method": "Calculated by the harmonic theory of Allen and Feldman, in r²SCAN+rVV10 without spin, by our plane-wave PAW DFT code. That relaxed the cell's atoms again at its volume, to 0.003 eV/Å, and found its force constants by perturbation theory, at 500 eV and the k-point (¼, ¼, ¼). They were interpolated to 4×4×4 wavevectors. The long-ranged forces of the Born charges are left out in this cell, where the filled and empty levels at that k-point, which may be a defect's, lie within 0.5 eV, and the levels there are smeared by 0.05 eV. A mode's diffusivity sums its couplings to the others by the heat flux, and we gave that sum's delta function a Gaussian's standard deviation of 2.2 meV, which is four spacings of the lower half of the modes. The modes have Bose–Einstein statistics, and the structure is frozen at every temperature. Anharmonicity, the long free paths of sound waves, any electrons' heat and a film's interfaces are left out.", "known_error": "It failed its check, and can read far too low. For 17 films of silicon nitride, silicon and carbon at room temperature, it gave a median 0.7 of the measured value, and 0.4 to 1.0 for eight in ten. It told them apart no better than one constant does. Hydrogenated silicon came out at a third of the measured value, and a bulk diamond-like carbon at under a tenth. Three carbon films read 0.8 to 1.5 at room temperature, and 0.4 to 0.9 at 100 K.", "cautions": ["Some of these results are doubtful; see the notes after them."], "at_300_k_w_per_m_k": 1.31, "along_x_y_and_z_at_300_k_w_per_m_k": [1.15, 1.42, 1.36], "by_temperature_w_per_m_k": {"100 K": 0.38, "150 K": 0.664, "200 K": 0.925, "250 K": 1.14, "300 K": 1.31, "400 K": 1.54, "500 K": 1.68, "600 K": 1.77}, "notes_on_the_results": {"cautions": ["In this cell, halving or doubling the Gaussian changes the value at 100 K by 23%."]}}, "notes_on_the_results": {"remarks": ["The cells that count have small voids, as 3% of their volume lies over 2.5 Å from any atom."]}, "run_times": ["r²SCAN+rVV10 relaxation, perturbation theory and Allen–Feldman sums in our DFT code (100 atoms): 325 s on 16 vCPUs (AMD EPYC)."]}